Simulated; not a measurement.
{"formula": "Ag2Nb3TeS6", "space_group": "Amm2", "property": "plasma frequency and Fermi velocity", "method": {"name": "r²SCAN", "program": "The DFT code and BoltzTraP2 26.3.1", "known_error": "In our tests on 28 metals, its plasma frequencies missed the measured ones by 13% in the median and were mostly too high, most of all in the magnets Fe and FeSn, at 1.7 and 2.6 times the measured."}, "notes": ["BoltzTraP2 interpolated the bands from 172 irreducible k-points. The sums over the Fermi surface are at 300 K, without spin–orbit coupling. The plasma frequency is Drude's, unscreened. All electrons are taken to have one mean free path λ, which isn't calculated. Correlations that make electrons heavier are left out."], "structure": {"cell": {"a": 8.236, "b": 9.975, "c": 5.774}, "sites": [["Ag", "4d", 0, 0.1742, 0], ["Nb", "2b", 0.5, 0, 0.097], ["Nb", "4e", 0.5, 0.1693, 0.6057], ["Te", "2a", 0, 0, 0.4296], ["S", "4c", 0.3177, 0, 0.4343], ["S", "8f", 0.3079, 0.1669, 0.937]], "relaxed_in": "r²SCAN", "starting_structure": "a calculated one from the Materials Project"}, "values": {"plasma_frequency_eV": 2.07, "rms_fermi_velocity_1e5_m_per_s": 3.06, "resistivity_times_mean_free_path_1e-16_ohm_m2": 36.4, "lowest_plasma_frequency_eV": 1.74, "highest_plasma_frequency_eV": 2.22, "resistivity_times_mean_free_path_along_best_axis_1e-16_ohm_m2": 31.6, "resistivity_times_mean_free_path_along_worst_axis_1e-16_ohm_m2": 51.5}, "ground_state": {"method": "r²SCAN", "program": "dft", "energy_above_hull_meV_per_atom": 0, "magnetic_order": "none"}, "notes_on_the_results": {"notes": ["The plasma frequency is 2.22 eV along c, 2.21 along b and 1.74 along a, with a root mean square of 2.07. On their own k-mesh, these sums have 0.35 states per eV and atom at the Fermi level.", "The resistivity times λ is 31.6 × 10⁻¹⁶ Ω m² along c, 32.0 along b and 51.5 along a, with a harmonic mean of 36.4.", "The remaining notes are on the crystal's structure and ground state.", "The ground state's Fermi level lies about 0.4 eV below a gap of about 0.7 eV, with 1 hole between them for every 12 atoms."]}, "run_times": {"this_property": ["r²SCAN single point with band energies, 3 runs (12 atoms, 192 k-points): from 11 s (bands at 63 k-points) to 38 s (bands at 320 k-points) on 16 vCPUs (AMD EPYC), summing to 69 s.", "BoltzTraP2, band interpolation and Boltzmann transport, 2 runs (12 atoms, 3 bands): 3 s (63 irreducible k-points) and 3 s (172 irreducible k-points) on 4 vCPUs (AMD EPYC).", "Together these used 19 vCPU-minutes."]}}